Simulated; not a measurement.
{"formula": "CoSi2", "space_group": "Fm-3m", "property": "relaxed structure and ground state", "method": {"name": "MS2", "program": "VASP 6.6.1", "in_general": "The crystal is relaxed with density functional theory in VASP, a plane-wave PAW code, using MS2, a meta-GGA functional, with spin. DFT starts from a learned potential's guess (PET-MAD or PET-OMat) where that lies near the starting structure, and from the starting structure too where the guess goes far. A few collinear magnetic orders are tried wherever a moment survives, and the relaxation keeps the starting symmetry unless such an order lowers it. All this is at 0 K, for perfectly ordered crystals, without zero-point energy, spin–orbit coupling, a Hubbard U or long-range dispersion forces. VASP gives the energies, forces and stresses, and our own optimiser moves the atoms and the cell, with the stress corrected for the finite cutoff. In our tests, runs on one structure settled in states up to 0.17 eV per atom apart, and volumes were up to 8% too small."}, "values": {"volume_Å3_per_atom": 12.55, "density_g_per_cm3": 5.08, "formation_energy_eV_per_atom": -0.229, "band_gap_eV": 0.0, "magnetic_order": "none"}, "structure": {"cell": {"a": 5.32}, "sites": [["Co", "4a", 0, 0, 0], ["Si", "8c", 0.25, 0.25, 0.25]], "relaxed_in": "MS2", "starting_structure": "a measured one from the Crystallography Open Database", "before_relaxation": {"space_group": "Fm-3m", "cell": {"a": 5.365}, "sites": [["Co", "4a", 0, 0, 0], ["Si", "8c", 0.25, 0.25, 0.25]]}}, "measured": ["Measured at an unlisted temperature: a = 5.365 Å (Comptes Rendus Hebdomadaires des Seances de l'Academie des Sciences 231, 626, 1950; COD 1008148). The relaxed volume is 2.5% smaller."], "notes_on_the_results": {"notes": ["Relaxed CoSi₂: space group Fm-3m, 3 atoms in the primitive cell, 12.55 Å³ per atom, 5.08 g/cm³", "Neighbours: Co has 8 Si at 2.30 Å [cube]. Si has 4 Co at 2.30 Å and 6 Si at 2.66 Å. The shortest Co–Co distance is 3.76 Å.", "Formation energy: −0.229 eV per atom, from ferromagnetic fcc Co (space group Fm-3m, not its usual form) and Si (space group Fd-3m).", "Magnetism: no moments. No lower state came from starting with parallel spins.", "Band gap (MS2): none, so it is a metal. The density of states at the Fermi level, averaged over about 0.1 eV, is 0.33 per eV per atom."]}, "run_times": {"this_calculation": ["VASP, MS2 single point, 4 runs (3 atoms, light settings): from 35 s (9×9×9 k-mesh) to 4.2 min (9×9×9 k-mesh, spin-polarised) on 4 vCPUs (AMD EPYC), summing to 6.8 min.", "The learned potential PET-OMat, finite-difference Hessian to precondition DFT's relaxation, 2 runs (3 atoms): 9 to 10 s each on 4 vCPUs (AMD EPYC).", "VASP, MS2 relaxation, 2 runs (3 atoms, 3 steps): 2.2 min (8×8×8 k-mesh) and 3.6 min (14×14×14 k-mesh) on 4 vCPUs (AMD EPYC).", "VASP, MS2 single point with band energies (3 atoms, 11×11×11 k-mesh, bands at 108 k-points): 2.1 min on 4 vCPUs (AMD EPYC).", "Together these used 60 vCPU-minutes."]}}